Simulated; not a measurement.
{"formula": "AgSbO3", "space_group": "Fd-3m", "property": "relaxed structure and ground state", "method": {"name": "PBEsol", "program": "VASP 6.6.1", "in_general": "The crystal is relaxed with density functional theory in VASP, a plane-wave PAW code, using PBEsol, a GGA functional, with spin. DFT starts from a learned potential's guess (PET-MAD or PET-OMat) where that lies near the starting structure, and from the starting structure too where the guess goes far. A few collinear magnetic orders are tried wherever a moment survives, and the relaxation keeps the starting symmetry unless such an order lowers it. All this is at 0 K, for perfectly ordered crystals, without zero-point energy, spin–orbit coupling, a Hubbard U or long-range dispersion forces. VASP gives the energies, forces and stresses, and our own optimiser moves the atoms and the cell, with the stress corrected for the finite cutoff."}, "values": {"volume_Å3_per_atom": 13.64, "density_g_per_cm3": 6.76, "formation_energy_eV_per_atom": -0.99, "band_gap_eV": 0.19, "least_direct_gap_eV": 0.19, "magnetic_order": "none"}, "structure": {"origin_choice": 2, "cell": {"a": 10.295}, "sites": [["Ag", "16c", 0, 0, 0], ["Sb", "16d", 0.5, 0.5, 0.5], ["O", "48f", 0.4231, 0.125, 0.125]], "relaxed_in": "PBEsol", "starting_structure": "a measured one from the Crystallography Open Database", "before_relaxation": {"space_group": "Fd-3m", "origin_choice": 2, "cell": {"a": 10.244}, "sites": [["Ag", "16c", 0, 0, 0], ["Sb", "16d", 0.5, 0.5, 0.5], ["O", "48f", 0.426, 0.125, 0.125]]}}, "measured": ["Measured at 298 K: a = 10.244 Å (Laurita et al., Inorganic Chemistry, 2013; COD 4336321). The relaxed volume is 1.5% larger. In the measured cell, the relaxed fractional coordinates put every atom within 0.03 Å of its measured place."], "notes_on_the_results": {"notes": ["Relaxed AgSbO₃: space group Fd-3m, 20 atoms in the primitive cell, 13.64 Å³ per atom, 6.76 g/cm³", "Neighbours: Ag has 6 O at 2.55 Å. Sb has 6 O at 1.98 Å [SbO₆ octahedron, angles 84 to 96°]. O has 2 Sb at 1.98 Å (133° apart) and 2 Ag at 2.55 Å. The shortest Ag–Ag distance is 3.64 Å, Ag–Sb 3.64 Å and Sb–Sb 3.64 Å.", "Formation energy: −0.990 eV per atom, from fcc Ag (space group Fm-3m), rhombohedral Sb (space group R-3m) and O₂ molecules.", "Magnetism: no moments. No lower state came from starting with parallel or opposed spins.", "Band gap (PBEsol): 0.19 eV, direct, at Γ."]}, "run_times": {"this_calculation": ["VASP, PBEsol single point, 4 runs (20 atoms): from 26 s (3×3×3 k-mesh, light settings) to 69 s (3×3×3 k-mesh, spin-polarised, light settings) on 32 vCPUs, summing to 3.0 min.", "The learned potential PET-OMat, finite-difference Hessian to precondition DFT's relaxation (20 atoms): 8 s on 4 vCPUs (AMD EPYC).", "VASP, PBEsol relaxation (20 atoms, 4×4×4 k-mesh, 4 steps): 2.5 min on 32 vCPUs (AMD EPYC).", "VASP, PBEsol single point with band energies (20 atoms, 4×4×4 k-mesh, bands at 44 k-points): 2.8 min on 32 vCPUs (AMD EPYC).", "Together these used 4.4 vCPU-hours."]}}